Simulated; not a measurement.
{"formula": "Ti2CrRh", "space_group": "P4/mmm", "property": "magnetic ordering temperature, exchange couplings and magnons", "method": {"name": "r²SCAN linear response, with a classical Monte Carlo", "program": "The DFT code and UppASD 6.0.2"}, "notes": ["The spins are turned slightly, with all the electrons free to relax, and the energy is mapped on E = −Σ J e·e over pairs of unit vectors, so a positive J favours parallel spins.", "The Curie–Weiss temperature is much rougher than an ordering temperature, and can have the wrong sign where couplings compete.", "A coupling's neighbours are the number of such pairs that an atom of its first site has, on average.", "The remaining notes are on the crystal's structure and ground state.", "r²SCAN puts the magnetic metals Cr, Fe and Co too low in energy beside many of their compounds, so one that has been made can seem unstable, most of all where that element is among its competing phases.", "r²SCAN can give a metal moments that are too large, or that the real one lacks, and can choose the wrong order."], "caution": "The crystal's structure or ground state is in some doubt; see the notes after the results.", "structure": {"cell": {"a": 4.362, "c": 3.029}, "sites": [["Ti", "2e", 0, 0.5, 0.5], ["Cr", "1a", 0, 0, 0], ["Rh", "1c", 0.5, 0.5, 0]], "relaxed_in": "r²SCAN", "starting_structure": "a calculated one from the Alexandria database"}, "values": {"curie_temperature_K": 626, "mean_field_temperature_K": 827, "curie_weiss_temperature_K": 827, "model_keeps_the_order": true, "magnon_bandwidth_meV": 440, "spin_wave_stiffness_meV_Å2": 1400, "exchange_stiffness_pJ_per_m": 8.5, "mean_spins_by_hirshfeld_partitioning_μB": {"Cr": 1.65}, "chief_couplings": [{"pair": "Cr–Cr", "distance_Å": 3.03, "neighbours": 2, "J_meV": 49.8}, {"pair": "Cr–Cr", "distance_Å": 4.36, "neighbours": 4, "J_meV": 9.4}, {"pair": "Cr–Cr", "distance_Å": 5.31, "neighbours": 8, "J_meV": 8.3}, {"pair": "Cr–Cr", "distance_Å": 6.17, "neighbours": 4, "J_meV": 1.0}, {"pair": "Cr–Cr", "distance_Å": 6.87, "neighbours": 8, "J_meV": 1.9}, {"pair": "Cr–Cr", "distance_Å": 7.47, "neighbours": 8, "J_meV": -0.7}]}, "ground_state": {"method": "r²SCAN", "program": "dft", "energy_above_hull_meV_per_atom": 65, "magnetic_order": "ferromagnetic"}, "notes_on_the_results": {"notes": ["In this calculation it is a metal. The moment on Ti (0.40 μB) counts as induced, and not as a spin. Induced moments are by Hirshfeld's partitioning. The spins of Cr are given the atoms' own moments, by Hirshfeld's partitioning, since the DFT code's figure for the moment that turns with each is much smaller, or of the other sign. The magnons depend on that choice, and are rough.", "All of one atom's couplings add up to: Cr +214 meV. The model fades them out between 12 and 24 Å, and each sum is of the faded ones, though the chief couplings are given whole.", "In the model this order is stable against every small turn, so no spiral, canting or other order lies lower.", "The magnons are from linear spin-wave theory without anisotropy. Their stiffness is the geometric mean of three principal values that run from 1200 to 1500 meV Å². The stiffness is for the crystal's own net moment, which is 0.53 times the sum of the model's spins. The higher magnons would be broadened by the electrons' spin flips.", "The response is on a k-mesh of 1,728 points, with a smearing of 0.1 eV.", "A metal's distant couplings converge slowly. In our test on 142 metals of up to 16 atoms, by the force theorem, a k-mesh 1.5 times as fine, with the couplings faded out by 36 Å, changed the mean-field temperature by a median 1%. It changed those stiffnesses and magnon speeds that we would give as values by a median 3%, and one in ten by over 14%, and it reversed the order's stability against small turns in 9 of the metals.", "The remaining notes are on the crystal's structure and ground state.", "Another structure of this formula, one from OQMD in space group P4/mmm too but with its atoms arranged differently, lies 34 meV per atom below the crystal."]}, "run_times": {"this_property": ["r²SCAN single point (4 atoms, 250 k-points, spin-polarised, light settings): 4 s on 4 vCPUs (AMD EPYC).", "r²SCAN single point with exchange couplings (4 atoms, 1,728 k-points, spin-polarised): 7.5 min on 4 vCPUs (Intel Xeon).", "UppASD, classical Heisenberg Monte Carlo temperature scan with the model's ground state and spin waves (1 spin and 503 couplings per cell, supercells of some thousands of spins): 7.7 min on 2 vCPUs (AMD EPYC).", "Together these used 45 vCPU-minutes."]}}